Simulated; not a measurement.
{"formula": "VCoAs", "space_group": "Pnma", "property": "dielectric response", "method": {"name": "PBEsol+U (U = 3.32 eV on Co and 2.4 eV on V) perturbation theory, at 0 K, in its magnetic order", "program": "dft", "known_error": "In our tests of PBEsol on magnetic insulators, nearly all with a U, the electronic permittivity was typically 17% above the measured one (17 crystals, whose mean errors ran from 5 to 40%), and the static one typically 15% off, mostly too high, and at worst by about 43% (19, many measured at room temperature)."}, "notes": ["The indices and the reflectance, at normal incidence, hold well below the gap and above the vibrations, and the polarisability is by Clausius and Mossotti's relation. A single permittivity is a mean over directions, and the single index and the reflectance follow from the mean electronic permittivity. The principal indices are listed lowest first, and the birefringence is their spread.", "Tensors have x along a and y in the plane of a and b, and a Born tensor is that of the atom at its site's listed position, with a row for each direction of the field.", "The listed frequencies are harmonic, at Γ and transverse, with each degenerate set given once. Stability away from Γ wasn't calculated.", "The remaining notes are on the crystal's structure and ground state.", "r²SCAN can choose the wrong magnetic order, or give one to a crystal that really has none."], "caution": "Some of these results are doubtful; see the notes after them.", "values": {"static_permittivity": 62.7, "electronic_permittivity": 49.0, "ionic_permittivity": 13.7, "refractive_index": 7.0, "principal_refractive_indices": [6.686, 7.144, 7.166], "birefringence": 0.48, "reflectance_below_the_gap": 0.563, "electronic_polarisability_Å3_per_formula_unit": 8.81, "static_permittivity_tensor": [[75.3, 0, 0], [0, 59.7, 0], [0, 0, 53.0]], "electronic_permittivity_tensor": [[51.0, 0, 0], [0, 51.4, 0], [0, 0, 44.7]], "born_charges_e": [{"site": "V", "mean": -0.62, "tensor": [[-0.86, 0, 0.1], [0, -0.84, 0], [-0.37, 0, -0.17]]}, {"site": "Co", "mean": -4.34, "tensor": [[-5.16, 0, 0.86], [0, -3.73, 0], [0.54, 0, -4.14]]}, {"site": "As", "mean": 4.97, "tensor": [[6.02, 0, 4.05], [0, 4.57, 0], [0.89, 0, 4.32]]}], "infrared_active_frequencies_cm-1": [138, 148, 210, 229, 238, 248, 257, 263, 263, 273, 293, 303], "permittivity_that_each_adds": [1.64, 0.14, 0.05, 0.53, 0.08, 0.01, 1.42, 0.34, 0.76, 4.22, 2.26, 2.2], "other_optical_frequencies_cm-1": [132, 142, 146, 161, 163, 183, 196, 206, 207, 213, 218, 223, 225, 246, 260, 272, 278, 286, 290, 309, 316], "highest_polar_longitudinal_frequency_cm-1": 326}, "structure": {"cell": {"a": 6.032, "b": 3.73, "c": 6.866}, "sites": [["V", "4c", 0.0241, 0.25, 0.1793], ["Co", "4c", 0.1406, 0.25, 0.5601], ["As", "4c", 0.2629, 0.25, 0.8767]], "relaxed_in": "r²SCAN", "starting_structure": "a calculated one from the Materials Project"}, "ground_state": {"method": "r²SCAN", "program": "dft", "energy_above_hull_meV_per_atom": 0, "magnetic_order": "antiferromagnetic"}, "notes_on_the_results": {"notes": ["In r²SCAN the gap is under 0.3 eV, so the crystal was relaxed again in PBEsol+U, with a U of 3.32 eV on Co and 2.4 eV on V. These results are for that crystal, and the structure that is given is the one from which it began. The new cell is 1.5% larger, and its gap on the k-mesh is 0.18 eV.", "The k-mesh may be coarse for the vibrations. It wasn't refined further, since a small error in their forces would change the static permittivity by under 4%.", "The least direct gap is only 0.33 eV in PBEsol+U, whose gaps are usually too narrow, so the electronic permittivity and the figures that grow with it may be too large. In our tests r²SCAN's ε∞ was 7% above measurement in GaAs, but 29% in Cu₂O, whose band edge has d states.", "Of the 13.7 that the ions add to the mean permittivity, 4.22 comes from the vibration at 273 cm⁻¹ (kinetic energy 56% Co, 24% As and 19% V), 2.26 from that at 293 cm⁻¹ (59% As, 20% Co and 20% V) and 2.20 from that at 303 cm⁻¹ (55% Co and 43% As). The lowest vibration that adds 0.1 or more is at 138 cm⁻¹ (70% As, 15% Co and 14% V), and adds 1.64. The polar vibrations' mean frequency, weighted by what each adds and taken over inverse squares, is 234 cm⁻¹.", "The lowest optical vibration's kinetic energy is 65% As, 24% V and 11% Co, and the highest one's 42% As, 33% Co and 25% V.", "With so narrow a gap the electronic permittivity can be far off.", "The structure's symmetry forbids piezoelectricity.", "The remaining notes are on the crystal's structure and ground state.", "Learned potentials relaxed some other structures of this formula and put them higher, and DFT didn't calculate them, so one may still be lower.", "Calculated moments can open a gap as narrow as this crystal's in one that is really a metal, as r²SCAN's do in TaSe₂, though a real gap may also be wider."]}, "run_times": {"this_property": ["r²SCAN+U single point, 16 runs (12 atoms, spin-polarised): from 23 s to 82 s (both of those: 60 k-points) on 4 vCPUs (Intel Xeon), summing to 13 min.", "r²SCAN+U single point (12 atoms, 540 k-points, spin-polarised): 37 s on 16 vCPUs (AMD EPYC).", "r²SCAN+U search for the lowest filling of the orbitals, 2 runs (12 atoms, 16 k-points, spin-polarised, light settings): 62 to 78 s each on 4 vCPUs (Intel Xeon).", "r²SCAN+U relaxation (12 atoms, 240 k-points, spin-polarised, 11 steps): 87 s on 16 vCPUs (Intel Xeon).", "PBEsol+U single point, 16 runs (12 atoms, spin-polarised): from 13 s (45 k-points, light settings) to 78 s (240 k-points) on 4 vCPUs (Intel Xeon), summing to 9.2 min.", "PBEsol+U search for the lowest filling of the orbitals, 2 runs (12 atoms, 16 k-points, spin-polarised, light settings): 15 to 41 s each on 4 vCPUs (Intel Xeon).", "PBEsol+U relaxation (12 atoms, 128 k-points, spin-polarised, 7 steps): 20 s on 16 vCPUs (Intel Xeon).", "PBEsol+U single point with band energies (12 atoms, 240 k-points, bands at 162 k-points, spin-polarised): 60 s on 16 vCPUs (Intel Xeon).", "PBEsol+U single point with band energies, 2 runs (12 atoms, 240 k-points, spin-polarised): 54 s (bands at 11 k-points) and 64 s (bands at 33 k-points) on 4 vCPUs (Intel Xeon).", "PBEsol+U DFPT Γ-point phonons, permittivity and Born charges with their ground state (12 atoms, 240 k-points, 2,160-point k-mesh for the field's response in a reduced basis, spin-polarised): 28 min on 32 vCPUs (Intel Xeon).", "Together these used 17 vCPU-hours."]}}